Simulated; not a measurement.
{"formula": "CsBeAs", "space_group": "C2/m", "property": "effective masses", "method": {"name": "r²SCAN+rVV10 without spin–orbit coupling or phonons, as the bare bands' conductivity masses, averaged over each edge's carriers at 300 K", "program": "The DFT code and BoltzTraP2 26.3.1", "known_error": "In our tests against HSE06 with spin–orbit coupling, r²SCAN's mean masses were 8% off for the electrons of 12 semiconductors and 13% off for the holes of nine, which were mostly too light."}, "notes": ["A carrier's mass is the harmonic mean over directions.", "The distance to the next band is the least at one k-point, among the states within 0.1 eV of the edge.", "Values are capped at 50 mₑ. A heavier mass is only rough, and the interpolation's noise can make it far too light.", "Coordinates of k are in the reciprocal axes of the conventional cell.", "The remaining notes are on the crystal's structure and ground state.", "The gap in r²SCAN+rVV10 is typically 20 to 30% too narrow, by our tests."], "values": {"electron_mass_mₑ": 0.78, "electron_masses_by_direction_mₑ": {"along b": 0.45, "at 15° from the normal to the bc plane": 0.81, "at 15° from c": 2.6}, "electron_density_of_states_mass_mₑ": 2.9, "effective_density_of_conduction_states_at_300_K_per_cm3": 1.3e+20, "conduction_bottom_at": "near k = (0.3, 0.5, 0.16)", "distance_to_the_next_conduction_band_eV": 0.16, "hole_mass_mₑ": 0.44, "hole_masses_by_direction_mₑ": {"along b": 0.15, "at 6° from the normal to the ab plane": 17, "at 6° from a": "over 50"}, "hole_density_of_states_mass_mₑ": 3.2, "effective_density_of_valence_states_at_300_K_per_cm3": 1.5e+20, "valence_top_at": "Γ", "distance_to_the_next_valence_band_eV": 0.39}, "structure": {"cell": {"a": 13.997, "b": 3.86, "c": 6.611, "beta": 106.71}, "sites": [["Cs", "4i", 0.0904, 0, 0.3098], ["Be", "4i", 0.2164, 0, 0.923], ["As", "4i", 0.3572, 0, 0.1917]], "relaxed_in": "r²SCAN+rVV10", "starting_structure": "a calculated one from the Open Quantum Materials Database"}, "ground_state": {"method": "r²SCAN+rVV10", "program": "dft", "energy_above_hull_meV_per_atom": 0, "magnetic_order": "none"}, "notes_on_the_results": {"notes": ["Holes, whose edge lies at Γ: 0.15 mₑ along b, 17.1 at 6° from the normal to the ab plane and 64 at 6° from a, with a harmonic mean of 0.44. Their density-of-states mass, with all bands and valleys, is 3.23 mₑ. At the edge's own wavevector, the next band lies 0.53 eV lower. Among the states within 0.1 eV of the edge, that vertical distance falls to about 0.39 eV."]}, "run_times": {"this_property": ["r²SCAN+rVV10 single point with band energies, 2 runs (6 atoms, 72 k-points): 5 s (bands at 2 k-points) and 9 s (bands at 104 k-points) on 4 vCPUs (AMD EPYC).", "r²SCAN+rVV10 single point with band energies, 4 runs (6 atoms, 72 k-points): from 6 s (bands at 255 k-points) to 8 s (bands at 320 k-points) on 16 vCPUs (AMD EPYC), summing to 28 s.", "BoltzTraP2, band interpolation and Boltzmann transport (6 atoms, 4 bands, 603 irreducible k-points): 8 s on 4 vCPUs (AMD EPYC).", "Together these used 8.9 vCPU-minutes."]}}